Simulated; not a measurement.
{"formula": "PbO2", "space_group": "I4_1/amd", "property": "orbital make-up of the electronic states", "method": {"name": "r²SCAN, with Löwdin's projections of the states", "program": "our DFT code", "known_error": "In our tests on 61 crystals, our DFT code and VASP agreed within 0.05 eV on a centre and 1 point on a share nine times in ten, but another choice of orbitals often changes a share by 10 to 60% of itself, and typically moves a centre by 0.1 eV, or by 0.3 for an early metal's d and 0.7 for a metal's p."}, "notes": ["Our DFT code projects the states on free atoms' orbitals, made orthogonal by Löwdin's method, and our own script averages over energy, so counts and shares are approximate.", "A shell's centre is the mean energy of the middle 80% of its filled states, over all its element's atoms, and its marks are the means around their 10% and 90% points. Its count includes its share of the bonds, so a formally empty shell has one too.", "What a shell has below the lowest energy that is counted, as in the 2s bands of N, O and F, is left out, so its count can be short.", "Energies are from the valence-band top, and states are counted down to −12 eV, or −17 for Pb 6s. A shell may have gaps between its marks, so its centre is a mean and needn't be a level. Weight in a distant band can pull a mark far out, and the centre too.", "The shares of the highest filled and the lowest empty state are means over any states that are degenerate with them. Those within 0.3 eV can differ, since a flatter band nearby can outweigh that state.", "The rest of the states lies in shells that aren't named, such as most elements' outer s, or in no orbital, as between the atoms.", "These states are calculated without spin–orbit coupling, which would split Pb 6p."], "caution": "The crystal's structure or ground state is in some doubt; see the notes after the results.", "values": {"filled_shells": {"Pb 6s": {"electrons_per_atom": 0.9, "centre_eV": -6.54, "lower_mark_eV": -8.0, "upper_mark_eV": -4.3}, "Pb 6p": {"electrons_per_atom": 0.8, "centre_eV": -2.73, "lower_mark_eV": -4.1, "upper_mark_eV": -1.3}, "O 2p": {"electrons_per_atom": 4.9, "centre_eV": -1.5, "lower_mark_eV": -4.8, "upper_mark_eV": -0.2}}, "shares_within_0.3_eV_of_the_valence_band_top_percent": {"O 2p": 97, "the rest": 3}, "shares_within_0.3_eV_of_the_conduction_band_bottom_percent": {"O 2p": 52, "Pb 6s": 35, "Pb 6p": 1, "the rest": 12}, "shares_of_the_highest_filled_state_percent": {"O 2p": 95, "the rest": 4}, "shares_of_the_lowest_empty_state_percent": {"O 2p": 54, "Pb 6s": 34, "the rest": 12}}, "structure": {"origin_choice": 2, "cell": {"a": 4.229, "c": 10.743}, "sites": [["Pb", "4a", 0, 0.75, 0.125], ["O", "8e", 0, 0.25, 0.0771]], "relaxed_in": "r²SCAN", "starting_structure": "a calculated one from the Open Quantum Materials Database"}, "ground_state": {"method": "r²SCAN", "program": "our DFT code", "energy_above_hull_meV_per_atom": 76, "magnetic_order": "none"}, "notes_on_the_results": {"notes": ["The remaining notes are on the crystal's structure and ground state.", "The crystal lies 76 meV per atom above another structure of this formula, a measured one (COD 9014175) in space group P4_2/mnm.", "In r²SCAN, a gap as narrow as this crystal's is often half the real one, or less."]}, "run_times": {"this_property": ["Our DFT code, r²SCAN single point with density of states (6 atoms, 8×8×8 k-mesh, 14×14×14 k-mesh for the density of states): 19 s on 4 vCPUs (AMD EPYC)."]}}